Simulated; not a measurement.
{"formula": "MgHg3Se4", "space_group": "P-43m", "property": "point defect", "of": {"defect": "La on Hg's site"}, "method": {"name": "DD-RSH-CAM supercell at one k-point, with the atoms held where r²SCAN+rVV10 left them after a search in PBEsol, and corrected for its size", "program": "VASP 6.6.1, with our DFT code for the band gap and the permittivities, and pydefect 0.10.1 for the correction", "known_error": "Seventeen donors' levels were 0.19 eV from measured ones on average, but the six deeper than 0.1 eV were 0.4 off and the worst 1.7."}, "notes": ["Those differ slightly, which adds to the error of any difference between the runs, and can by itself fail a check.", "Charges from +1 to −1 were calculated, in a supercell of 48 atoms whose images lie 10.5 Å apart. There, at one mean-value k-point, away from Γ, VASP relaxed eleven defect structures with PBEsol, and then, with r²SCAN+rVV10, the best at each charge that the defect held. A relaxation stops, often at its first step in the second functional, once it is predicted to gain under 4 meV more in the first or 8 meV in the second, and that gain is counted. One that runs out of steps may have up to 50 meV left. The size correction (after Kumagai and Oba) uses a static permittivity of 18.2, from our DFT code's perturbation theory with r²SCAN. That functional gives this crystal a direct gap of only 0.33 eV, so the permittivity is a rough one, from a coarse k-mesh that avoids the points of high symmetry.", "VASP then ran DD-RSH-CAM on two of the defect's structures and on the perfect cell, with the atoms held. Those are the states that were stable in r²SCAN or might become so, with any other spin that lay lowest in PBEsol but that neither of the two could hold, and the hybrid hasn't tested any other charge. The valence-band top is the perfect cell's highest level, moved by r²SCAN's step from its k-point to the true top, and the gap of 1.0 eV is DD-RSH-CAM's by our DFT code. These values leave out spin–orbit coupling, which narrows the ground state's gap by 0.10 eV. DD-RSH-CAM's share of exact exchange falls from 100% at short range to 10% at long range, which is the inverse of the crystal's electronic permittivity, and is half way between at 0.4 Å.", "A shallow level's depth isn't the hybrid's own, since the model takes its mass and permittivity from the study in r²SCAN.", "The remaining notes are on the crystal's structure and ground state.", "The ground state's two gaps alone don't show whether spin–orbit coupling has inverted the bands."], "caution": "Some of these results are doubtful; see the notes after them.", "values": {"host_band_gap_eV": 1.04, "stable_charges": [1, 0], "transition_levels": [{"charges": "+1/0", "above_valence_band_eV": 1.04, "below_conduction_band_eV": 0.0, "kind": "shallow donor"}]}, "structure": {"cell": {"a": 6.089}, "sites": [["Mg", "1a", 0, 0, 0], ["Hg", "3c", 0, 0.5, 0.5], ["Se", "4e", 0.2437, 0.2437, 0.2437]], "relaxed_in": "r²SCAN+rVV10", "starting_structure": "a calculated one, made by putting other elements into a structure from the Materials Project or the Crystallography Open Database and relaxing it with the learned potential PET-OMat"}, "ground_state": {"method": "r²SCAN+rVV10", "program": "our DFT code", "energy_above_hull_meV_per_atom": 37, "magnetic_order": "none"}, "notes_on_the_results": {"notes": ["As the Fermi level rises through the gap, the defect's charge goes from +1 to 0. (+1/0) is shallow: no deeper state of its electron was found, and a hydrogen-like model with a calculated band mass of 0.072 free-electron masses binds it by under 0.01 eV. No negative state was found to be stable in the gap.", "Counting from the valence-band top, the study from r²SCAN+rVV10's energies, in HSE06's gap of 0.8 eV, has (+1/0) shallow, under 0.01 eV from the conduction-band bottom by a hydrogen-like model.", "At a charge of +1, it has 4 Se at 2.86 Å, where Hg had 4 Se at 2.66 Å.", "Where La has a partly filled d or f shell, its levels are less sure, since its structures and spins come from semilocal functionals, and a hybrid too can misplace such a shell. At a charge of −1 the extra electrons spread widely from each of the search's usual starting structures that settled in PBEsol, whose conduction band lies too low. So four distorted starting structures were relaxed again at a k-point where that band lies 0.10 eV higher. The lowest structure that kept those electrons localised was relaxed in r²SCAN+rVV10 at the usual k-point, and kept them there too.", "With so narrow a gap in r²SCAN the bands are far from parabolic, so the band mass is rough, and so is a shallow level's depth. Only the nearest neighbours are listed, so longer bonds may be left out.", "Another form of this crystal is 1 meV per atom lower, so this one may be unstable to a distortion that this supercell can't hold.", "The remaining notes are on the crystal's structure and ground state.", "In r²SCAN+rVV10, a gap as narrow as this crystal's is often half the real one, or less."]}, "run_times": {"this_property": ["Our DFT code, r²SCAN DFPT permittivity and Born charges with their ground state (8 atoms, 256 k-points, further k-points of its own for the field's response): 1.9 min on 4 vCPUs (Intel Xeon 6975P-C).", "Our DFT code, RPA@r²SCAN dielectric matrix at one q-point with its ground state (8 atoms, 4 k-points, 942 empty bands, 150 eV screening cutoff): 18 s on 16 vCPUs (AMD EPYC).", "Our DFT code, DD-RSH-CAM single point (8 atoms, 5×5×5 k-mesh): 56 s on 16 vCPUs (AMD EPYC).", "Our DFT code, DD-RSH-CAM's screened stand-in single point with band energies (8 atoms, 5×5×5 k-mesh, bands at 1 k-point): 71 s on 16 vCPUs (AMD EPYC).", "Our DFT code, r²SCAN single point, 2 runs (8 atoms): 5 s (54 k-points) and 7 s (256 k-points) on 4 vCPUs (AMD EPYC).", "Our DFT code, r²SCAN single point with band energies, 3 runs (8 atoms, 5×5×5 k-mesh): from 6 s (bands at 2 k-points) to 10 s (bands at 36 k-points) on 4 vCPUs (AMD EPYC), summing to 25 s.", "Our DFT code, HSE06 single point with band energies (8 atoms, 5×5×5 k-mesh, bands at 1 k-point): 47 s on 16 vCPUs (AMD EPYC).", "Our DFT code, r²SCAN single point with band energies (8 atoms, 5×5×5 k-mesh, bands at 4 k-points): 7 s on 4 vCPUs (AMD EPYC).", "Our DFT code, r²SCAN DFPT permittivity and Born charges with their ground state (8 atoms, 32 k-points): 3.6 min on 4 vCPUs (AMD EPYC).", "Our DFT code, r²SCAN DFPT Γ-point phonons with their ground state (8 atoms, 32 k-points): 11 min on 4 vCPUs (AMD EPYC).", "pydefect, finite-size charge corrections, 13 runs: 2 to 3 s each on 4 vCPUs (AMD EPYC), summing to 29 s.", "Its runs, timed or not, include those on the perfect crystal, and the semilocal search for the defect's structures."]}}